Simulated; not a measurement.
{"formula": "Pu3PtIn3Ge2", "space_group": "P-62m", "property": "Bader charges", "method": {"name": "r²SCAN, with Bader's analysis of the density", "program": "our DFT code", "known_error": "In our tests on over 100 crystals, our DFT code's and VASP's mean charges of an element differed by 0.01 e in the median, and by about 0.3 e at most, in perchlorates, where our DFT code's match a calculation with all the electrons."}, "notes": ["A Bader charge is not an oxidation state: in a salt it's usually smaller, and in an alloy it also counts how the atoms share the space.", "Our own script averages the atoms' charges, and gives any maximum of the density on a bond between two like atoms of a non-metal or metalloid to those atoms.", "Electrons between the atoms, as in an electride, count as an atom's unless the density has a maximum there.", "The values leave out spin–orbit coupling.", "The remaining notes are on the crystal's structure and ground state.", "A partly filled 5f shell has several states in r²SCAN, and a calculation can end in one that is up to 0.1 eV per atom above the lowest, with another gap and another ranking of the magnetic orders. In our tests, r²SCAN's volumes for metals with moments on plutonium ran from 6% too small to 10% too large.", "The ground state's moments on plutonium are the spins alone, without the orbital moments that spin–orbit coupling brings. The real moments on plutonium, and their order, may be quite different, and in many such metals they vanish.", "DFT can miss strong correlation in the 5f bands of plutonium, so the real states at the Fermi level may be quite different.", "r²SCAN can give a metal moments that are too large, or that the real one lacks, and can choose the wrong order."], "values": {"mean_charges_e": {"Pu": 1.23, "Pt": -1.54, "In": 0.13, "Ge": -1.26}, "mean_basin_volumes_Å3": {"Pu": 22.8, "Pt": 25.1, "In": 21.1, "Ge": 25.1}}, "structure": {"cell": {"a": 7.37, "c": 4.396}, "sites": [["Pu", "3f", 0.414, 0, 0], ["Pt", "1a", 0, 0, 0], ["In", "3g", 0.7577, 0, 0.5], ["Ge", "2d", "1/3", "2/3", 0.5]], "relaxed_in": "r²SCAN", "starting_structure": "a calculated one from the Open Quantum Materials Database"}, "ground_state": {"method": "r²SCAN", "program": "our DFT code", "energy_above_hull_meV_per_atom": 0, "magnetic_order": "ferromagnetic"}, "run_times": {"this_property": ["Our DFT code, r²SCAN single point with Bader charges (9 atoms, 539 k-points, spin-polarised): 4.4 min on 4 vCPUs (Intel Xeon)."]}}